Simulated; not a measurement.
{"formula": "CrB2", "space_group": "P6/mmm", "property": "surface energy and work function", "of": {"face": "(0 0 0 1)", "termination": "half a plane of Cr, with 2 B at 1.54 Å beneath it as cut"}, "method": {"name": "r²SCAN on a slab", "program": "dft", "known_error": "In our r²SCAN tests on four faces of Fe and Ni, work functions were 0.25 to 1.0 eV too low, and Fe's mean surface energy matched measurement; other magnets' are untested."}, "notes": ["The slab was started in the crystal's magnetic order, and no other was tried at the face.", "The surface stress is rough: in our test on one face of a metal, it went from 0.8 to 1.9 N/m with the mesh and the thickness.", "The moments are sizes, for each element's outermost atoms, however deep those lie. Each is within a sphere whose radius is about 0.4 of its atom's shortest bond, so a change in that bond at the face changes the value by that alone.", "The cut leaves half of one plane on each side, and a face that ends in a whole plane can have very different values.", "The cut breaks 78.8 Cr–B (2.30 to 2.31 Å) and 26.3 Cr–Cr (2.96 Å) bonds per nm², for the two new faces together.", "The slab is bare and stoichiometric. A learned potential (PET-OMat) chose its cut and starting positions, from which r²SCAN relaxed it. A reconstruction may have been missed, and no other thickness was tried.", "The remaining notes are on the crystal's structure and ground state.", "A non-collinear magnetic order, of which none was calculated, may be lower.", "r²SCAN can give a metal moments that are too large, or that the real one lacks, and can choose the wrong order."], "caution": "The crystal's structure or ground state is in some doubt; see the notes after the results.", "structure": {"cell": {"a": 2.964, "c": 3.082}, "sites": [["Cr", "1a", 0, 0, 0], ["B", "2d", "1/3", "2/3", 0.5]], "relaxed_in": "r²SCAN", "starting_structure": "a measured one from the Crystallography Open Database", "slab": {"atoms": 24, "thickness_A": 12.3, "surface_cell": {"a": 2.98, "b": 5.11, "gamma": 90.0}}}, "values": {"surface_energy_J_per_m2": 2.76, "work_function_eV": 3.75, "tensile_surface_stress_averaged_over_directions_N_per_m": -0.6, "outer_atoms_move_out_from_slab_middle_A": {"Cr": -0.23}, "moment_within_spheres_of_topmost_atoms_μB": {"Cr": 2.61}, "their_moment_within_spheres_in_the_crystal_μB": {"Cr": 1.91}}, "measured": ["Measured on CrB2 (P6/mmm): work function 3.1 eV (thermionic emission).", "Measured on CrB2 (P6/mmm): work function 3.2 eV (298 K)."], "ground_state": {"method": "r²SCAN", "program": "dft", "energy_above_hull_meV_per_atom": 0, "magnetic_order": "antiferromagnetic"}, "notes_on_the_results": {"notes": ["Another cut of this face gives 2.87 J/m², as the mean of its two sides.", "The remaining notes are on the crystal's structure and ground state.", "In its magnetic order, a distortion strains the crystal by up to 0.5%, which is averaged out in the structure that is given."]}, "run_times": {"this_property": ["The learned potential PET-OMat, first guess at the structure, which DFT may not use (6 atoms): 9 s on 4 vCPUs (Intel Xeon).", "The learned potential PET-OMat, screening and relaxations of candidate slabs, 3 runs (at most 96 atoms): from 29 s (1 face) to 2.0 min (12 faces) on 16 vCPUs, summing to 3.0 min.", "r²SCAN relaxation in a fixed cell, 4 runs (spin-polarised, cell with vacuum): from 3.0 min (24 atoms, 104 k-points, 5 steps) to 6.3 min (36 atoms, 78 k-points, 6 steps) on 16 vCPUs, summing to 18 min.", "r²SCAN single point, 7 runs (spin-polarised): from 14 s (6 atoms, 4,598 k-points) to 2.4 min (36 atoms, 130 k-points, cell with vacuum) on 16 vCPUs (AMD EPYC), summing to 9.3 min.", "Together these used 8.1 vCPU-hours.", "These runs were for 4 cuts of its faces together."]}}